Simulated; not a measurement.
{"film": "amorphous In–Ga–Zn oxide (In:Ga:Zn = 2:1:3)", "defect": "one added H", "series": "Added H atoms in amorphous In–Ga–Zn oxide (In:Ga:Zn = 2:1:3), from site to site", "method": "Plane-wave PAW DFT in our DFT code, at the one k-point (¼, ¼, ¼) and at the film's own fixed lattice. r²SCAN found the structures, with the middle of a smooth cutoff at 330 eV in the searches and then at 540 eV. HSE06, DD-PBE0 and HISS are single points at those structures, at 510 eV. DD-PBE0 has 1/ε∞ = 0.26 of exact exchange, by the film's calculated ε∞, and HISS is a double range-separated hybrid. An even number of electrons was relaxed without spin, and then tested for a lower magnetic state in r²SCAN, but in the hybrids only at saddles with a narrow gap. \"HSE06, relaxed\" is no single point, but has each structure converged again in HSE06. At each charge DFT relaxed starting structures about the site, and for a full shell that stayed there a learned potential proposed more. The lowest form at the site was taken, which needn't be the lowest in the cell. Where hops were searched, it then settled, step by step, into any lower minimum that it reaches with its electrons kept, either over less than 0.2 eV or, if that minimum is no hop away, by a way no higher than its lowest hop. Values are for the settled form unless they say otherwise. H was searched throughout one sphere, of radius 3.5 Å about an O, so its forms lie at different places. At +1 it's a hydroxyl. At −1 it was searched as H⁻ on metal, and separately as a hydroxyl beside two electrons that metals trap within 4.2 Å of the H, and a level takes the lower of those in each method unless it says otherwise. That second search mostly began by drawing two metals together as the O between them made way. It had no learned potential, hops or settling, so how fast its form arises is unknown, and charge 0 wasn't started from it. A hop moves an O or H by over 1.5 Å to another site, or changes what an H is bonded to. It keeps any trapped electrons at every minimum and saddle on its way, and in r²SCAN has a barrier back of at least 0.15 eV. Its barrier is r²SCAN's highest saddle over the start, with no zero-point energy or correction for images. Where it has several, those within 0.1 eV of that one were tested too, and some lower ones, as where its prefactor is large. Its rate adds the waiting time over any of them that lengthens the wait by a quarter or more in some method. An untested one may still be the slowest. A rate is along that one way, and counts no time in any minimum but the start. A hop's end may fall further. A single hop may be undone, so these aren't the activation energies of diffusion. Climbing-image nudged elastic bands (NEBs) ran towards the likeliest neighbouring minima. A saddle was sought at each hump, and any that converged was relaxed down both sides, until saddles, or NEBs with no hump, joined the two ends, or a few rounds had run. The lowest hops found are given, with each sort of end in turn. Rates are from harmonic transition-state theory with quantum modes and no thermal expansion, times Skodje and Truhlar's tunnelling factor for a parabolic barrier. A prefactor is one saddle's rate divided by exp(−barrier/kT), so it includes the zero-point energy, which the barrier leaves out. Every method's rate has r²SCAN's prefactor, in which any other mode within 15 cm⁻¹ of zero counts as 15. The modes are the whole cell's, at the lower cutoff. Structures and charges are r²SCAN's. In, Ga and Zn count as bonded to O within 2.65, 2.35 and 2.5 Å, and to H within 2.45, 2.2 and 2.25. A bond to O is broken or made if it passes that by 0.15 Å on both sides. Coordinates are in Å from the O, the vacant site, the H or the middle of two H.", "film's_making": "The film is modelled by 7 cubic, periodic and stoichiometric cells of 162 atoms, with no surface and no hydrogen of their own. A learned potential cooled each from a melt, at 10 K/ps from 1,900 to 700 K, at no pressure. 3 more of this film's cells were dropped for beginning to crystallise. r²SCAN relaxed the cells to zero pressure, though a cube keeps a shear stress of about 1 GPa, and aged them: it put a vacancy (neutral, and +2) or a proton at each O, or a hydride beside each metal atom, relaxed, undid that and relaxed again, and kept any form that was over 0.04 eV lower with no O–O or metal–metal bond. A wider search can still find lower ones. A sputtered or ALD film isn't made so, and its structure may differ.", "known_errors": "At 34 sites r²SCAN's search was repeated with twice the effort and another seed. Of their 50 lowest barriers, 37 stayed within 0.05 eV. The rest moved by a median of 24%, and three several-fold, mostly as the defect began in another form. At the full cutoff and with opposite finite differences, 12 hops' r²SCAN prefactors moved by 0.08 of a decade (root mean square; 20%), but the harmonic approximation itself wasn't tested. Converged again in cells eight times as large, in r²SCAN at the lower cutoff, 61 barriers moved by 0.10 eV (root mean square; 12% of their mean), and most where the defect rearranges the film widely. Nine more had saddles whose filled level lay over r²SCAN's conduction edge or within 0.3 eV of it, and at least four of those ionised. Even with their electrons kept at the defect, the nine fell by 25% on average (17% in HSE06 at those structures), and two by over 75%. At the same structures, 31 r²SCAN barriers differed in VASP by 0.05 eV (root mean square; 6%). Against the RPA at the same structures, 36 barriers of defects with H were on average 12% lower in r²SCAN, and 7 to 8% in HSE06 and DD-PBE0, while HISS's scattered by 12%. For 24 of bare vacancies, the root mean square difference was 5% in HSE06 and DD-PBE0, 10% in r²SCAN and 14% in HISS. ", "lab_check": "We found no measurement of single hops in a film, or of H⁻'s, so only H⁺'s long-range diffusion was tested. For H⁺ in crystalline In₂O₃, HSE06's diffusivity at 450 °C was 6 times the measured one, within our bar of 30 times, but its activation energy was 44% (0.21 eV) too high, which misses our bar of 25%. In amorphous InGaZnO₄, HSE06's diffusivity (a geometric mean of eight cells) was off from four measured ones by a factor of 12 (from the logarithms' root mean square), within the bar of 30, being about 12 times too low at 100 °C and 19 times too high at 400. Its activation energy was 54% (0.44 eV) over the slope through those four, which misses the bar of 25%, and the other methods' were 46 to 68% over. The search was widened after the first comparison, in which HSE06 had a factor of 14 and 61%. The four are from one study, by way of a later paper's figure, of films rich in H whose ratio we took to be 1:1:1, and don't lie on one line: deuterium's slope up to 200 °C is 0.89 eV, and H's from 300 °C is 1.29. In crystalline ZnO, where we set no bar as measured slopes disagree, HSE06's diffusivity at 300 °C was about 85 times two measured ones, which traps may lower. Models of films' anneals and transistors' drift that were built on like calculations have missed their tests against measurements.", "cell": {"atoms": "In24 Ga12 Zn36 O90", "side_Å": 12.69, "film's_density_g/cm³": 6.06}, "site": "cell 3, site 121, an O that was chosen at random, apart from its cell's others", "charges": [{"charge": "+1", "start": {"hydrogen_is": "a hydroxyl", "hydrogen": [{"nearest_O_Å": 0.973, "next_O_Å": 2.18, "between_those_O_Å": 2.89, "nearest_O's_metals": "In at 2.12 Å (4 O), In at 2.32 Å (5 O), In at 2.60 Å (6 O)", "Bader_charge_e": 0.58}]}, "search": "18 relaxations at neighbouring places, 40 NEBs and 54 saddles", "hops": [{"hop": "the proton moves to another O", "saddles_on_the_way": 1, "H_moves_Å": [1.21], "film's_change": {"furthest_move": "O by 0.40 Å", "bonds_broken": "1 Zn–O", "bonds_made": "1 In–O and 2 Zn–O"}, "saddle": {"its_unstable_mode_moves_most": "H", "hydrogen": [{"nearest_O_Å": 1.17, "next_O_Å": 1.31, "between_those_O_Å": 2.43, "nearest_O's_metals": "Ga at 1.89 Å (4 O), Zn at 1.96 Å (4 O), In at 2.39 Å (6 O)", "Bader_charge_e": 0.62}], "atoms_within_3.5_Å_of_the_moving_H_xyz": "H 0.00 0.00 0.00; O 0.68 -0.93 0.18; O -0.48 1.19 0.22; In 1.61 0.93 1.36; Zn -0.40 -2.28 1.12; Ga 1.90 -1.86 -0.92; In -0.90 2.15 -1.58; O -1.61 -0.52 -2.28; O 2.78 0.97 -0.33; O 0.12 0.94 2.89; In -1.68 1.60 2.07; Zn 0.12 -0.33 -3.10; Zn -2.25 -1.98 -1.23; O 2.01 -0.87 -2.45; O 0.63 1.56 -2.83; O -1.88 -1.72 2.26", "imaginary_wavenumber_cm⁻¹": 902}, "end": {"hydrogen_is": "a hydroxyl", "hydrogen": [{"nearest_O_Å": 0.98, "next_O_Å": 2.01, "between_those_O_Å": 2.76, "nearest_O's_metals": "Ga at 1.90 Å (4 O), Zn at 2.01 Å (4 O), In at 2.48 Å (6 O)", "Bader_charge_e": 0.61}]}, "end_over_the_start_eV": {"r²SCAN": 0.34, "HSE06": 0.37, "DD-PBE0": 0.37, "HISS": 0.45, "HSE06, relaxed": 0.34}, "barrier_eV": {"r²SCAN": 0.49, "HSE06": 0.55, "DD-PBE0": 0.57, "HISS": 0.71, "HSE06, relaxed": 0.56}, "barrier's_range_across_methods": {"eV": 0.22, "percent_of_their_mean": 37}, "zero-point_change_eV": -0.15, "rates": {"100 °C": {"prefactor_THz": 770.0, "log10_of_the_rate_per_second": {"r²SCAN": 8.2, "HSE06": 7.5, "DD-PBE0": 7.2, "HISS": 5.3, "HSE06, relaxed": 7.4}, "range_in_decades": 2.9, "H's_rate_over_D's": 3.0}, "250 °C": {"prefactor_THz": 250.0, "log10_of_the_rate_per_second": {"r²SCAN": 9.6, "HSE06": 9.1, "DD-PBE0": 8.9, "HISS": 7.6, "HSE06, relaxed": 9.0}, "range_in_decades": 2.1, "H's_rate_over_D's": 2.4}, "400 °C": {"prefactor_THz": 140.0, "log10_of_the_rate_per_second": {"r²SCAN": 10.4, "HSE06": 10.0, "DD-PBE0": 9.9, "HISS": 8.8, "HSE06, relaxed": 10.0}, "range_in_decades": 1.6, "H's_rate_over_D's": 2.1}}}, {"hop": "the proton moves to another O", "saddles_on_the_way": 3, "H_moves_Å": [3.34], "film's_change": {"furthest_move": "O by 1.63 Å", "move_over_0.5_Å": "2 O and 1 In", "bonds_broken": "1 In–O", "bonds_made": "2 In–O"}, "saddle": {"its_unstable_mode_moves_most": "H", "hydrogen": [{"nearest_O_Å": 1.196, "next_O_Å": 1.24, "between_those_O_Å": 2.43, "nearest_O's_metals": "In at 2.06 Å (4 O), In at 2.15 Å (5 O)", "Bader_charge_e": 0.61}], "atoms_within_3.5_Å_of_the_moving_H_xyz": "H 0.00 0.00 0.00; O 0.35 -1.02 -0.53; O -0.25 1.00 0.70; Zn 0.38 2.23 -0.63; In 0.17 -1.99 1.38; In 0.91 -0.64 -2.47; O 1.29 1.39 -2.21; In -2.19 1.48 1.31; O -1.81 -2.32 0.98; O -3.24 -0.16 0.28; O -2.17 1.62 -2.03; O 2.20 2.63 0.36", "imaginary_wavenumber_cm⁻¹": 724}, "end": {"hydrogen_is": "a hydroxyl", "hydrogen": [{"nearest_O_Å": 0.998, "next_O_Å": 1.71, "between_those_O_Å": 2.68, "nearest_O's_metals": "Zn at 1.95 Å (4 O), In at 2.12 Å (5 O)", "Bader_charge_e": 0.61}]}, "end_over_the_start_eV": {"r²SCAN": 0.64, "HSE06": 0.73, "DD-PBE0": 0.74, "HISS": 0.9, "HSE06, relaxed": 0.72}, "barrier_eV": {"r²SCAN": 0.87, "HSE06": 0.89, "DD-PBE0": 0.91, "HISS": 1.02, "HSE06, relaxed": 0.89}, "barrier's_range_across_methods": {"eV": 0.15, "percent_of_their_mean": 16}, "zero-point_change_eV": -0.12, "other_saddles_that_slow_it": [{"over_r²SCAN's_highest_eV": {"r²SCAN": -0.23, "HSE06": -0.27, "DD-PBE0": -0.27, "HISS": -0.25}, "imaginary_wavenumber_cm⁻¹": 56, "zero-point_change_eV": -0.03, "prefactor_THz": {"100 °C": 3.7, "250 °C": 3.4, "400 °C": 3.2}}], "rates": {"100 °C": {"prefactor_THz": 1600.0, "log10_of_the_rate_per_second": {"r²SCAN": 3.4, "HSE06": 3.1, "DD-PBE0": 2.9, "HISS": 1.4, "HSE06, relaxed": 3.2}, "range_in_decades": 2.0, "H's_rate_over_D's": 3.5}, "250 °C": {"prefactor_THz": 510.0, "log10_of_the_rate_per_second": {"r²SCAN": 6.1, "HSE06": 6.0, "DD-PBE0": 5.8, "HISS": 4.7, "HSE06, relaxed": 6.0}, "range_in_decades": 1.4, "H's_rate_over_D's": 2.0}, "400 °C": {"prefactor_THz": 280.0, "log10_of_the_rate_per_second": {"r²SCAN": 7.5, "HSE06": 7.5, "DD-PBE0": 7.4, "HISS": 6.5, "HSE06, relaxed": 7.5}, "range_in_decades": 1.0, "H's_rate_over_D's": 1.5}}, "notes": ["Its rates, and H's over D's (in r²SCAN), count the other saddle given too, while the barrier and the prefactor beside them are those of r²SCAN's highest alone. A height over it is from single points at both saddles, as the search left them, with spin tested only at a narrow gap. Relaxed HSE06 takes HSE06's."]}, {"hop": "the proton moves to another O", "saddles_on_the_way": 2, "H_moves_Å": [2.84], "film's_change": {"furthest_move": "O by 0.62 Å", "move_over_0.5_Å": "2 O and 1 In", "bonds_broken": "1 In–O", "bonds_made": "1 In–O"}, "saddle": {"its_unstable_mode_moves_most": "H", "hydrogen": [{"nearest_O_Å": 1.235, "next_O_Å": 1.24, "between_those_O_Å": 2.39, "nearest_O's_metals": "In at 2.12 Å (5 O), In at 2.22 Å (5 O), In at 2.26 Å (6 O)", "Bader_charge_e": 0.58}], "atoms_within_3.5_Å_of_the_moving_H_xyz": "H 0.00 0.00 0.00; O -0.04 -1.19 0.34; O -0.26 0.90 -0.80; In -0.66 -1.03 -1.68; Zn -1.25 2.01 0.53; Zn 1.42 2.00 -0.35; O -1.83 0.81 1.96; In -1.32 -1.22 2.16; O 0.65 2.57 1.34; In 1.85 -2.10 1.18; O 2.78 0.81 -0.95; O 0.98 -1.40 -2.86; O 2.73 -0.31 1.95", "imaginary_wavenumber_cm⁻¹": 1089}, "end": {"hydrogen_is": "a hydroxyl", "hydrogen": [{"nearest_O_Å": 0.984, "next_O_Å": 1.91, "between_those_O_Å": 2.68, "nearest_O's_metals": "Zn at 2.05 Å (4 O), In at 2.22 Å (5 O), Zn at 2.22 Å (4 O)", "Bader_charge_e": 0.57}]}, "end_over_the_start_eV": {"r²SCAN": 0.65, "HSE06": 0.67, "DD-PBE0": 0.68, "HISS": 0.74, "HSE06, relaxed": 0.68}, "barrier_eV": {"r²SCAN": 0.9, "HSE06": 0.93, "DD-PBE0": 0.95, "HISS": 1.06, "HSE06, relaxed": 0.94}, "barrier's_range_across_methods": {"eV": 0.17, "percent_of_their_mean": 18}, "zero-point_change_eV": -0.12, "rates": {"100 °C": {"prefactor_THz": 240.0, "log10_of_the_rate_per_second": {"r²SCAN": 2.3, "HSE06": 1.8, "DD-PBE0": 1.6, "HISS": 0.0, "HSE06, relaxed": 1.7}, "range_in_decades": 2.3, "H's_rate_over_D's": 4.9}, "250 °C": {"prefactor_THz": 64.0, "log10_of_the_rate_per_second": {"r²SCAN": 5.2, "HSE06": 4.8, "DD-PBE0": 4.7, "HISS": 3.6, "HSE06, relaxed": 4.8}, "range_in_decades": 1.6, "H's_rate_over_D's": 3.1}, "400 °C": {"prefactor_THz": 33.0, "log10_of_the_rate_per_second": {"r²SCAN": 6.8, "HSE06": 6.5, "DD-PBE0": 6.4, "HISS": 5.5, "HSE06, relaxed": 6.5}, "range_in_decades": 1.3, "H's_rate_over_D's": 2.4}}}]}, {"charge": "−1", "start": {"hydrogen_is": "H on metal", "hydrogen": [{"nearest_O_Å": 2.671, "its_metals": "In at 1.92 Å (5 O), In at 1.96 Å (4 O)", "Bader_charge_e": -0.48}]}, "search": "22 relaxations at neighbouring places, 12 NEBs and 22 saddles", "ionising": "It can give electrons to the conduction band, as it becomes a hydroxyl. In r²SCAN the lowest such way found has its top 1.40 eV over the start. That is only an upper bound, and has no rate, since the band lies well over its true edge at this k-point.", "hops": [{"hop": "H moves among the metals", "saddles_on_the_way": 2, "at_the_highest": "a rearrangement on the way", "H_moves_Å": [3.99], "film's_change": {"furthest_move": "O by 2.08 Å", "move_over_0.5_Å": "3 O", "bonds_broken": "1 In–O and 1 Zn–O", "bonds_made": "1 In–O"}, "saddle": {"its_unstable_mode_moves_most": "O", "hydrogen": [{"nearest_O_Å": 2.381, "its_metals": "Zn at 1.71 Å (3 O), In at 1.96 Å (5 O), In at 2.44 Å (5 O)", "Bader_charge_e": -0.45}], "moving_O's_metals": "In at 2.00 Å (4 O), In at 2.09 Å (5 O)", "atoms_within_3.5_Å_of_the_moving_O_xyz": "O 0.00 0.00 0.00; In 0.69 0.97 -1.60; In -0.06 0.61 1.99; O -1.86 -0.48 1.96; In -2.86 -0.29 0.05; O 0.11 -1.77 -2.39; O -0.81 2.55 1.39; O 1.79 -0.40 2.62; O -2.06 -2.44 -0.02; O -0.88 0.78 -3.07; Zn -0.45 -3.06 -1.14; Ga -1.74 -2.28 1.85; O 1.07 2.99 -1.29", "imaginary_wavenumber_cm⁻¹": 110}, "end": {"hydrogen_is": "H on metal", "hydrogen": [{"nearest_O_Å": 2.452, "its_metals": "Zn at 1.72 Å (3 O), In at 1.94 Å (4 O)", "Bader_charge_e": -0.46}]}, "end_over_the_start_eV": {"r²SCAN": 0.12, "HSE06": -0.02, "DD-PBE0": -0.03, "HISS": -0.18, "HSE06, relaxed": -0.03}, "barrier_eV": {"r²SCAN": 1.06, "HSE06": 0.94, "DD-PBE0": 0.93, "HISS": 0.87, "HSE06, relaxed": 0.93}, "barrier's_range_across_methods": {"eV": 0.19, "percent_of_their_mean": 20}, "zero-point_change_eV": 0.05, "rates": {"100 °C": {"prefactor_THz": 0.46, "log10_of_the_rate_per_second": {"r²SCAN": -2.6, "HSE06": -1.0, "DD-PBE0": -1.0, "HISS": -0.1, "HSE06, relaxed": -0.9}, "range_in_decades": 2.5, "H's_rate_over_D's": 0.9}, "250 °C": {"prefactor_THz": 0.62, "log10_of_the_rate_per_second": {"r²SCAN": 1.6, "HSE06": 2.7, "DD-PBE0": 2.8, "HISS": 3.4, "HSE06, relaxed": 2.8}, "range_in_decades": 1.8, "H's_rate_over_D's": 1.0}, "400 °C": {"prefactor_THz": 0.7, "log10_of_the_rate_per_second": {"r²SCAN": 3.9, "HSE06": 4.8, "DD-PBE0": 4.8, "HISS": 5.3, "HSE06, relaxed": 4.9}, "range_in_decades": 1.4, "H's_rate_over_D's": 1.0}}}, {"hop": "H moves among the metals", "saddles_on_the_way": 1, "H_moves_Å": [3.22], "film's_change": {"furthest_move": "O by 2.09 Å", "move_over_0.5_Å": "1 O", "bonds_broken": "1 In–O and 1 Zn–O", "bonds_made": "1 In–O"}, "saddle": {"its_unstable_mode_moves_most": "O", "hydrogen": [{"nearest_O_Å": 2.433, "its_metals": "In at 1.89 Å (5 O), In at 2.18 Å (4 O)", "Bader_charge_e": -0.45}], "moving_O's_metals": "In at 2.06 Å (4 O), In at 2.10 Å (5 O), Zn at 2.30 Å (5 O), In at 2.50 Å (5 O)", "atoms_within_3.5_Å_of_the_moving_O_xyz": "O 0.00 0.00 0.00; In -0.07 -0.29 -2.04; In -1.05 -0.68 1.68; Zn -0.77 2.17 -0.09; H 0.80 -2.04 -1.06; In 1.92 -1.55 0.38; O 0.08 1.79 -1.92; O -1.41 1.43 1.77; O 0.74 -1.67 2.20; Zn 1.77 2.43 -0.90; O 0.99 2.96 0.80; O -2.59 -1.80 0.93; Zn 0.69 2.10 2.45; O 3.07 0.00 1.35", "imaginary_wavenumber_cm⁻¹": 104}, "end": {"hydrogen_is": "H on metal", "hydrogen": [{"nearest_O_Å": 2.515, "its_metals": "In at 1.88 Å (5 O), In at 2.07 Å (4 O)", "Bader_charge_e": -0.45}]}, "end_over_the_start_eV": {"r²SCAN": -0.35, "HSE06": -0.39, "DD-PBE0": -0.39, "HISS": -0.45, "HSE06, relaxed": -0.38}, "barrier_eV": {"r²SCAN": 1.39, "HSE06": 1.29, "DD-PBE0": 1.29, "HISS": 1.29, "HSE06, relaxed": 1.29}, "barrier's_range_across_methods": {"eV": 0.1, "percent_of_their_mean": 8}, "zero-point_change_eV": 0.01, "rates": {"100 °C": {"prefactor_THz": 4.3, "log10_of_the_rate_per_second": {"r²SCAN": -6.1, "HSE06": -4.8, "DD-PBE0": -4.8, "HISS": -4.8, "HSE06, relaxed": -4.8}, "range_in_decades": 1.3, "H's_rate_over_D's": 1.0}, "250 °C": {"prefactor_THz": 4.6, "log10_of_the_rate_per_second": {"r²SCAN": -0.7, "HSE06": 0.2, "DD-PBE0": 0.2, "HISS": 0.2, "HSE06, relaxed": 0.2}, "range_in_decades": 1.0, "H's_rate_over_D's": 1.0}, "400 °C": {"prefactor_THz": 4.7, "log10_of_the_rate_per_second": {"r²SCAN": 2.3, "HSE06": 3.0, "DD-PBE0": 3.0, "HISS": 3.0, "HSE06, relaxed": 3.0}, "range_in_decades": 0.7, "H's_rate_over_D's": 1.0}}}]}], "note_on_the_runs": "A run of rough relaxations has up to four, with the time of all and the steps of the longest.", "run_times": ["rough r²SCAN relaxations of a search, in our DFT code, 11 runs (163 atoms): 205 to 1,014 s each on 4 vCPUs (AMD EPYC, Intel Xeon).", "rough r²SCAN bands, with their saddles and descents, in our DFT code, 30 runs (163 atoms): 251 to 4,403 s each on 8 vCPUs (AMD EPYC, Intel Xeon).", "rough r²SCAN bands, with their saddles and descents, in our DFT code, 22 runs (163 atoms): 198 to 5,220 s each on 4 vCPUs (AMD EPYC, Intel Xeon).", "r²SCAN saddle search and single point, in our DFT code, 6 runs (163 atoms): 250 to 455 s each on 8 vCPUs (AMD EPYC, Intel Xeon).", "single points in HSE06, DD-PBE0, HISS, with the search for lower states, in our DFT code, 10 runs (163 atoms): 40 to 57 s each on one H100.", "HSE06 saddle search and single point, in our DFT code, 5 runs (163 atoms): 31 to 38 s each on one H100.", "r²SCAN relaxation and single point, in our DFT code, 5 runs (163 atoms): 236 to 328 s each on 8 vCPUs (AMD EPYC, Intel Xeon).", "HSE06 relaxation and single point, in our DFT code, 5 runs (163 atoms): 22 to 41 s each on one H100.", "the whole cell's rough r²SCAN force constants, by finite differences, in our DFT code, 10 runs (163 atoms): 174 to 213 s each on one H100.", "single points in r²SCAN, HSE06, DD-PBE0, HISS, with the search for lower states, in our DFT code, 5 runs (163 atoms): 39 to 61 s each on one H100."]}